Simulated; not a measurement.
{"formula": "Pd8Te", "space_group": "I4/mmm", "property": "pair of antisites", "of": {"defect": "Pd and Te on each other's sites", "charge": 0}, "method": {"name": "r²SCAN supercell, relaxed in a fixed cell", "program": "dft", "known_error": "It wasn't checked against measurement; in our tests larger cells changed it by up to 0.52 eV, and may change it by more where the two atoms aren't neighbours or leave their sites."}, "notes": ["Two nearby atoms of unlike elements, from among Pd and Te, were exchanged in a supercell of 54 atoms that repeats every 9.3 Å, and all atoms were relaxed in the fixed cell.", "An element's sites are numbered in the order in which the structure lists them.", "The values leave out spin–orbit coupling."], "structure": {"cell": {"a": 8.32, "c": 4.049}, "sites": [["Pd", "8h", 0.3314, 0.3314, 0], ["Pd", "8i", 0.3343, 0, 0], ["Te", "2a", 0, 0, 0]], "relaxed_in": "r²SCAN", "starting_structure": "a calculated one from the Alexandria database"}, "values": {"energy_to_exchange_two_nearby_atoms_eV": -0.06}, "ground_state": {"method": "r²SCAN", "program": "dft", "energy_above_hull_meV_per_atom": 12, "magnetic_order": "none"}, "notes_on_the_results": {"notes": ["The cheapest pair is Pd2–Te (2.78 Å), whose exchange takes −0.06 eV. Since that is below zero, the crystal is lower with some atoms exchanged than in this order.", "The mean distance to the atoms that were nearest to each site goes from 2.80 to 2.81 Å with Te on Pd2's site (12 Pd) and from 2.82 to 2.80 Å with Pd on Te's site (11 Pd and 1 Te).", "A learned potential (PET-OMat) gave DFT its first guesses, and found no other low minimum by pushing the atoms around this pair, leaving aside any in which it goes back. Also relaxed: Pd1–Te (2.83 Å), 0.34 eV higher. That comparison is only on the relaxation's coarser k-points."]}, "run_times": {"this_property": ["The learned potential PET-OMat, relaxations of a supercell with an antisite pair (54 atoms, 2 defect positions): 23 s on 16 vCPUs (AMD EPYC).", "r²SCAN relaxation in a fixed cell, 2 runs (54 atoms, 24 k-points): 44 s (4 steps) and 47 s (3 steps) on 16 vCPUs (AMD EPYC).", "r²SCAN relaxation in a fixed cell (54 atoms, 24 k-points, 4 steps): 1.9 min on 4 vCPUs (AMD EPYC 9R45).", "r²SCAN single point, 3 runs (54 atoms): from 56 s (24 k-points, spin-polarised) to 3.5 min (175 k-points) on 16 vCPUs (AMD EPYC), summing to 5.7 min.", "r²SCAN single point, 4 runs: from 16 s (9 atoms, 144 k-points) to 7.6 min (54 atoms, 24 k-points, spin-polarised) on 4 vCPUs, summing to 14 min.", "Together these used 3.1 vCPU-hours.", "Its runs, timed or not, include those on the perfect crystal."]}}